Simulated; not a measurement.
{"formula": "Hg3Te2Br2", "space_group": "I2_13", "property": "Seebeck coefficient against doping and temperature", "of": {"carriers": "electrons"}, "method": {"name": "Boltzmann equation at a constant relaxation time, on r²SCAN's bands with spin–orbit coupling and without rVV10", "program": "The DFT code and BoltzTraP2 26.3.1", "known_error": "In our only tests with gaps over 1 eV in r²SCAN, on three oxides and TiCoSb, whose gaps reach 2.2 eV, it fell short of all 14 measured coefficients, typically by a third."}, "notes": ["BoltzTraP2 interpolated the bands from 117 k-points that symmetry leaves distinct, and misses further points near the edges by about 1 meV.", "Each mass is that of one parabolic band with as many electrons and the same conductivity or Seebeck coefficient.", "While one sign of carrier conducts, the coefficient depends on how the relaxation time changes with energy, and not on its length. The second set of values has scattering in proportion to the density of states, which in doped crystals missed measurements by more, nearly always falling short, and sometimes had the wrong sign.", "The highest power factor is sought among the dopings of 10¹⁷ to 10²¹ per cm³ that give the coefficient the carriers' own sign, and leave the Fermi level within 0.5 eV of the gap.", "Doping only moves the Fermi level in the static crystal's bands, which is crude at 10²¹ per cm³. Phonon drag and polarons are left out, and whether the crystal can be so doped or so heated isn't calculated.", "The remaining notes are on the crystal's structure and ground state.", "The gap in r²SCAN+rVV10 is typically 20 to 30% too narrow, by our tests."], "structure": {"cell": {"a": 9.574}, "sites": [["Hg", "12b", 0.3084, 0, 0.25], ["Te", "8a", 0.2794, 0.2794, 0.2794], ["Br", "8a", 0.0199, 0.0199, 0.0199]], "relaxed_in": "r²SCAN+rVV10", "starting_structure": "a measured one from the Crystallography Open Database"}, "values": {"net_doping_per_cm3": [1e+18, 1e+19, 1e+20, 1e+21], "seebeck_coefficient_microvolt_per_K": {"300 K": [-504, -307, -130, -36], "600 K": [-594, -396, -207, -70], "900 K": [-650, -452, -259, -101]}, "seebeck_coefficient_with_scattering_by_density_of_states_microvolt_per_K": {"300 K": [-457, -262, -93, -10], "600 K": [-542, -345, -158, -24], "900 K": [-592, -394, -202, -42]}, "conductivity_over_relaxation_time_1e18_per_ohm_m_s": {"300 K": [0.052, 0.52, 5.1, 45], "600 K": [0.05, 0.5, 5.0, 43], "900 K": [0.048, 0.48, 4.7, 41]}, "fermi_level_above_the_conduction_band_bottom_eV": {"300 K": [-0.09, -0.02, 0.06, 0.31], "600 K": [-0.23, -0.11, 0.03, 0.29], "900 K": [-0.39, -0.21, -0.02, 0.27]}, "conductivity_mass_in_electron_masses": {"300 K": [0.54, 0.54, 0.55, 0.63], "600 K": [0.56, 0.56, 0.57, 0.65], "900 K": [0.59, 0.59, 0.6, 0.69]}, "seebeck_mass_in_electron_masses": {"300 K": [1.1, 1.1, 1.1, 1.2], "600 K": [1.1, 1.1, 1.1, 1.2], "900 K": [1.1, 1.1, 1.1, 1.2]}, "highest_power_factor_over_relaxation_time_1e10_W_per_m_K2_s": {"300 K": 8.6, "600 K": 24, "900 K": 44}, "doping_at_that_power_factor_per_cm3": {"300 K": 1e+20, "600 K": 3e+20, "900 K": 6e+20}, "seebeck_coefficient_at_that_power_factor_microvolt_per_K": {"300 K": -132, "600 K": -131, "900 K": -133}, "gap_of_these_bands_eV": 1.89}, "ground_state": {"method": "r²SCAN+rVV10", "program": "dft", "energy_above_hull_meV_per_atom": 0, "magnetic_order": "none"}, "notes_on_the_results": {"notes": ["The bands have a gap of 1.89 eV, against a gap of 1.96 eV without spin–orbit coupling.", "Within 0.3 eV of their bottom, the conduction bands have minima at Γ (one valley, shared by 2 bands)."]}, "run_times": {"this_property": ["r²SCAN single point, 2 runs (14 atoms): 5 s (3×3×3 k-mesh) and 14 s (5×5×5 k-mesh) on 4 vCPUs (AMD EPYC 9R45).", "r²SCAN single point with band energies, 4 runs (14 atoms, 3×3×3 k-mesh): from 21 s (bands at 23 k-points) to 67 s (bands at 57 k-points) on 4 vCPUs (Intel Xeon), summing to 2.5 min.", "r²SCAN+SOC single point with band energies, 3 runs (14 atoms, 3×3×3 k-mesh): from 21 s (bands at 11 k-points) to 2.7 min (bands at 82 k-points) on 16 vCPUs (Intel Xeon), summing to 5.1 min.", "BoltzTraP2, band interpolation and Boltzmann transport (14 atoms, 40 bands, 117 irreducible k-points): 5 s on 4 vCPUs (AMD EPYC).", "BoltzTraP2, band interpolation and search for valleys (14 atoms, 40 bands, 117 irreducible k-points): 2 s on 4 vCPUs (AMD EPYC).", "Together these used 93 vCPU-minutes."]}}